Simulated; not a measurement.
{"formula": "V3O6(AsO4)", "space_group": "P-4m2", "property": "dielectric response", "method": {"name": "r²SCAN perturbation theory for the field, and r²SCAN+rVV10 finite displacements for the vibrations, at 0 K", "program": "dft"}, "notes": ["The indices and the reflectance, at normal incidence, hold well below the gap and above the vibrations, and the polarisability is by Clausius and Mossotti's relation. A single permittivity is a mean over directions, and the single index and the reflectance follow from the mean electronic permittivity. The principal indices are listed lowest first, and the birefringence is their spread.", "Tensors have x along a and y in the plane of a and b, and a Born tensor is that of the atom at its site's listed position, with a row for each direction of the field. An element's sites are numbered in the structure's order.", "The listed frequencies are harmonic, at Γ and transverse, with each degenerate set given once, and a negative one is imaginary. Stability away from Γ wasn't calculated.", "The remaining notes are on the crystal's structure and ground state.", "The gap in r²SCAN+rVV10 is typically 20 to 30% too narrow, by our tests."], "values": {"static_permittivity": null, "electronic_permittivity": 4.92, "ionic_permittivity": null, "refractive_index": 2.22, "principal_refractive_indices": [1.821, 2.392, 2.392], "birefringence": 0.572, "reflectance_below_the_gap": 0.143, "electronic_polarisability_Å3_per_formula_unit": 23.3, "static_permittivity_tensor": null, "electronic_permittivity_tensor": [[5.72, 0, 0], [0, 5.72, 0], [0, 0, 3.31]], "born_charges_e": [{"site": "V1", "mean": 5.17, "tensor": [[6.45, 0, 0], [0, 6.45, 0], [0, 0, 2.62]]}, {"site": "V2", "mean": 6.02, "tensor": [[6.47, 0, 0], [0, 8.49, 0], [0, 0, 3.1]]}, {"site": "As", "mean": 4.52, "tensor": [[5.64, 0, 0], [0, 5.64, 0], [0, 0, 2.27]]}, {"site": "O1", "mean": -1.14, "tensor": [[-0.5, 0, 0], [0, -0.8, 0], [0, 0, -2.13]]}, {"site": "O2", "mean": -2.61, "tensor": [[-6.1, 0, 1.19], [0, -0.83, 0], [0.43, 0, -0.89]]}, {"site": "O3", "mean": -2.25, "tensor": [[-4.48, 0, 0.36], [0, -1.46, 0], [-0.01, 0, -0.82]]}], "infrared_active_frequencies_cm-1": [94, 103, 161, 176, 238, 251, 285, 345, 393, 422, 459, 466, 538, 695, 746, 768, 938, 1014], "permittivity_that_each_adds": null, "other_optical_frequencies_cm-1": [-66, 186, 266, 322, 413, 460, 517, 882, 932, 1011], "highest_polar_longitudinal_frequency_cm-1": 1062}, "structure": {"cell": {"a": 6.43, "c": 4.169}, "sites": [["V", "1a", 0, 0, 0], ["V", "2g", 0, 0.5, 0.1358], ["As", "1b", 0.5, 0.5, 0], ["O", "2g", 0, 0.5, 0.7573], ["O", "4j", 0.2169, 0, 0.7646], ["O", "4k", 0.2869, 0.5, 0.2358]], "relaxed_in": "r²SCAN+rVV10", "starting_structure": "a calculated one, made by putting other elements into a structure from the Materials Project or the Crystallography Open Database and relaxing it with the learned potential PET-OMat"}, "ground_state": {"method": "r²SCAN+rVV10", "program": "dft", "energy_above_hull_meV_per_atom": 22, "magnetic_order": "none"}, "notes_on_the_results": {"notes": ["The static permittivity is too unsure to count as a result. A vibration at Γ is imaginary, at 66i cm⁻¹, so in r²SCAN+rVV10 the crystal would distort, unless zero-point motion or heat holds it. The ions' response holds only at a minimum. Moving the atoms along the vibration at 66i cm⁻¹ would lower the space group to P-4. As calculated, the static permittivity would be 33.2 in the plane of a and b and 4.02 along c, with a mean of 23.5.", "The lowest optical vibration's kinetic energy is 100% O, and the highest one's 78% O and 22% V.", "By site, the lowest vibration's kinetic energy is 54% O3 and 46% O2."], "on_the_method": {"known_error": "In our tests against measurements, in r²SCAN, electronic permittivities under 5, in transition metals' compounds, were typically 10% off (4 crystals)."}}, "run_times": {"this_property": ["r²SCAN+rVV10 finite-difference Γ-point phonons with their ground state (14 atoms, 90 k-points): 39 s on 16 vCPUs (AMD EPYC).", "r²SCAN DFPT permittivity and Born charges with their ground state (14 atoms, 90 k-points, further k-points of its own for the field's response): 14 s on 16 vCPUs (AMD EPYC).", "Together these used 14 vCPU-minutes."]}}